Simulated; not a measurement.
{"formula": "La3Al2", "space_group": "P4/mbm", "property": "electric field gradients and quadrupole couplings", "method": {"name": "r²SCAN", "program": "dft", "known_error": "In our tests on 74 crystals, 83 quadrupole couplings of various elements lay typically 10% from the measured ones, and within 25% four times in five, though small ones can be far off."}, "notes": ["The gradients are for atoms at rest. Vzz is the tensor's principal value of largest size. A coupling is the size of eQVzz/h, for the isotope's tabulated quadrupole moment Q (Stone, IAEA, INDC(NDS)-0833, 2021). A site's number counts its element's sites in the structure's order."], "caution": "Some of these results are doubtful; see the notes after them.", "structure": {"cell": {"a": 8.14, "c": 4.762}, "sites": [["La", "2a", 0, 0, 0], ["La", "4h", 0.174, 0.674, 0.5], ["Al", "4g", 0.3856, 0.8856, 0]], "relaxed_in": "r²SCAN", "starting_structure": "a calculated one from the Alexandria database"}, "values": {"sites": {"La1": {"Vzz_1e21_V_per_m2": 8.55, "asymmetry": 0.0, "isotope": "139La", "quadrupole_coupling_size_MHz": 42.6, "highest_NQR_line_MHz": 9.12}, "La2": {"Vzz_1e21_V_per_m2": 13.9, "asymmetry": 0.03, "isotope": "139La", "quadrupole_coupling_size_MHz": 69.3, "highest_NQR_line_MHz": 14.9}, "Al": {"Vzz_1e21_V_per_m2": 0.28, "asymmetry": 0.16, "Vzz_axis": "at right angles to c", "isotope": "27Al", "quadrupole_coupling_size_MHz": 1.01, "highest_NQR_line_MHz": 0.3}}}, "ground_state": {"method": "r²SCAN", "program": "dft", "energy_above_hull_meV_per_atom": 75, "magnetic_order": "none"}, "notes_on_the_results": {"notes": ["By Löwdin's projections, Al's p orbital along the axis of Vzz holds 0.78 electrons, and the two across it 0.80 each on average. These counts move charge from anions to cations, so they compare only between sites with like neighbours, and to about 0.03 electron. In our tests an imbalance of under 0.2 electron followed the gradient poorly.", "At La1 and La2, a coarser mesh of k-points may change the gradient by up to a quarter, or by 0.04 × 10²¹ V/m² where it is small.", "The remaining notes are on the crystal's structure and ground state.", "Another structure of this formula, one from Alexandria in space group Immm, lies 65 meV per atom below the crystal."]}, "run_times": {"this_property": ["r²SCAN single point with electric field gradients, 2 runs (10 atoms): 9 s (576 k-points) and 16 s (1,176 k-points) on 16 vCPUs (Intel Xeon).", "r²SCAN single point (10 atoms, 252 k-points): 31 s on 4 vCPUs (Intel Xeon).", "Together these used 8.7 vCPU-minutes."]}}